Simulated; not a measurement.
{"material": "amorphous SiO₂/largely crystalline HfO₂ with an oxide layer of 50% Al and 50% Ta", "family": "dipole layers between amorphous silica and largely crystalline hafnia", "design": {"dopant": "Ta", "codopant": "Al", "share": 50}, "added_cations_1e14_per_cm2": {"Al": 3.63, "Ta": 3.63}, "method": "Learned potentials made this structure. NEP89 quenched the two films, and PET-MAD relaxed them, and then, with every mass set to 25 u, melted the middle of the stack at 5000 K, held it at 3200 K for 4.5 ps, cooled it to 1400 K in 9 ps and then to 100 K, and relaxed it. r²SCAN at 500 eV (PAW, Γ point, dipole correction) then relaxed it for up to 12 steps, towards 0.12 eV/Å. Atoms tagged 0 stayed where the potentials put them, and those tagged 2 moved as one body. The undoped stacks' and crystalline oxides' values were calculated beforehand in the DFT code, with the same PAW files. A threshold shift is the vacuum step of a blank, which is the same stack with a layer of HfO₂, less this stack's.", "check_against_measurements": "This method missed its check: for six elements, differences between mean shifts were 0.32 V off, where 0.25 was allowed and predicting no change gives 0.44. That supports a large change's direction, and not its size. The other quantities are unchecked. Measured with Al alone, in other stacks: +40 mV for each 10¹⁴/cm² (Suarez-Segovia et al., IEEE Electron Device Letters), and +0.12 V for 0.56 nm of its oxide (Zheng et al., IEEE Transactions on Electron Devices, 2022).", "limits": "There is no silicon channel, gate metal or fixed charge, and the layer was put at the interface by hand. The potentials have no explicit long-range electrostatics. PET-MAD's energies favour large dipoles more than r²SCAN's do, so it probably exaggerates differences between layers. The slab's free faces can set its gap. The melt's height is fixed by an assumed volume for each oxide, which the added thickness mostly repeats.", "note": "This is one small glass. Its step scatters from glass to glass by 0.6 to 1.2 V, depending on the layer, so only the mean of many is a prediction. A state's shares are as the DFT code divides it among the atoms, and another division would give other shares.", "zero_of_the_shifts": "The blank only adds HfO₂ to HfO₂, which should shift nothing, yet its vacuum step lies 0.26 ± 0.05 V from that of the stack with no layer, for an unknown cause. So the zero of these shifts is unsure by about that much, and those from the blank were mostly more negative than the measured ones.", "threshold_shift_of_all_cells_V": {"mean": 0.101, "standard_error": 0.066, "cells": 125, "mean_from_the_stack_with_no_layer": 0.368}, "r2SCAN": {"vacuum_step_hafnia_less_silica_eV": -1.59, "slab_gap_eV": 3.827, "highest_filled_state_shares": {"O": 0.95, "Si": 0.0, "Hf": 0.05, "Ta": 0.0, "Al": 0.0}, "lowest_empty_state_shares": {"O": 0.39, "Si": 0.0, "Hf": 0.17, "Ta": 0.44, "Al": 0.01}, "threshold_shift_V": 0.36, "largest_force_left_eV_per_angstrom": 0.096, "dopants": {"Al": {"effective_coordination_number": 3.98, "oxygen_bond_angstrom": 1.774, "share_of_its_oxygens_on_Si": 0.81, "share_of_its_oxygens_on_Hf": 0.25}, "Ta": {"effective_coordination_number": 5.12, "oxygen_bond_angstrom": 1.948, "share_of_its_oxygens_on_Si": 0.11, "share_of_its_oxygens_on_Hf": 0.79}}, "Si_O_Si_bridges": 41, "oxygens_on_one_Si": 14, "O_O_bonds": 0}, "structure_from_the_learned_potentials": {"cell_angstrom": [10.5, 10.5, 29.0], "elements": "O Si O O Si Si O O O O O Si O Si O Si O O Si O O O O Si Si O Si O Si O Si O O O Si Si O O Si O O O Si O Si O Si Si Si O O O Si Si O O O Si O O O O O O O Si O O O O O O O O O Hf Hf O O O O O O O O Hf O O O O O O O Hf O O O O O O Hf Hf O O O O Hf O Hf Hf O O O Hf Hf O O O O Hf O O O Hf O Hf O O O Hf Hf Hf O Hf O Hf O Hf Hf Hf Hf O O Hf O O Ta Al O O O O O O Al Ta O Ta O O O Ta O O O Al Al O", "tags": "100000110010011000101101101111001010101110010001001100001110001000001010212211122222122112221212211112211111122111121221112122222222221111221111111111111111111111111111", "positions_angstrom": [[8.395, 9.42, 9.591], [5.124, 1.172, 6.195], [5.323, 3.706, 8.533], [8.865, 1.651, 5.898], [7.66, 2.62, 6.417], [10.136, 1.412, 6.868], [7.754, 1.47, 12.415], [1.541, 9.514, 10.29], [8.237, 4.099, 6.164], [4.528, 6.225, 8.539], [9.125, 7.307, 13.986], [8.641, 9.618, 8.025], [7.549, 8.554, 5.173], [3.901, 8.186, 14.48], [3.884, 9.095, 13.148], [0.167, 6.698, 8.559], [8.772, 8.165, 7.323], [3.753, 8.69, 9.0], [2.877, 9.998, 9.432], [9.89, 0.076, 7.746], [10.267, 4.273, 10.073], [5.218, 1.161, 12.8], [0.75, 8.021, 7.763], [8.35, 6.661, 12.666], [0.919, 9.742, 11.776], [2.434, 0.303, 8.058], [7.287, 8.728, 10.547], [8.092, 7.851, 11.604], [2.98, 4.675, 11.439], [3.245, 4.288, 9.894], [5.025, 7.752, 8.583], [9.002, 6.321, 5.354], [6.153, 1.872, 10.292], [10.246, 2.674, 7.896], [9.282, 1.447, 11.779], [6.013, 2.256, 8.73], [9.951, 10.454, 11.774], [3.163, 4.462, 7.135], [10.356, 2.751, 9.526], [1.63, 5.6, 11.498], [6.488, 9.922, 11.31], [3.552, 1.296, 5.814], [1.809, 5.321, 6.833], [0.871, 8.458, 12.701], [9.44, 5.14, 6.383], [1.423, 5.681, 8.386], [2.34, 0.419, 6.449], [0.092, 5.56, 10.985], [8.935, 7.883, 5.714], [7.305, 10.165, 7.3], [3.788, 0.276, 10.531], [10.354, 2.372, 12.543], [4.047, 4.688, 8.527], [1.264, 8.144, 6.214], [5.156, 1.198, 7.833], [0.493, 4.634, 6.113], [6.215, 7.891, 9.68], [6.395, 0.994, 11.616], [9.113, 1.944, 10.238], [9.471, 5.82, 7.86], [0.996, 1.225, 6.043], [10.416, 8.448, 5.31], [9.528, 5.637, 12.179], [2.024, 6.709, 5.967], [6.22, 2.295, 5.705], [6.49, 9.203, 6.252], [7.465, 2.416, 8.021], [5.609, 8.139, 7.107], [10.348, 6.915, 10.101], [2.268, 9.375, 5.926], [1.219, 2.103, 10.099], [5.518, 10.246, 5.517], [4.388, 5.069, 23.777], [8.97, 5.04, 15.709], [6.872, 10.318, 22.009], [8.347, 3.319, 23.396], [9.607, 6.764, 19.573], [8.429, 8.374, 19.513], [3.043, 8.448, 20.101], [1.622, 3.315, 22.01], [4.39, 8.567, 23.774], [6.869, 3.32, 22.014], [9.595, 3.327, 21.809], [4.39, 1.568, 23.774], [0.673, 6.887, 18.149], [5.757, 5.069, 22.304], [4.348, 10.32, 21.817], [0.363, 8.514, 20.222], [5.728, 4.011, 14.364], [1.622, 6.815, 22.013], [1.948, 1.563, 23.824], [9.642, 1.57, 23.762], [0.463, 1.979, 20.188], [0.509, 5.066, 22.296], [7.836, 2.226, 15.5], [7.202, 8.57, 23.825], [1.947, 5.063, 23.826], [2.873, 2.642, 18.399], [3.044, 7.482, 17.588], [5.377, 1.956, 16.611], [1.796, 3.913, 14.477], [0.512, 8.564, 22.293], [4.344, 6.821, 21.818], [5.363, 4.404, 17.67], [0.157, 10.069, 18.201], [3.024, 5.23, 19.679], [5.975, 2.219, 14.709], [0.255, 2.964, 15.202], [4.477, 10.097, 19.715], [0.512, 1.565, 22.293], [7.203, 1.568, 23.824], [10.216, 3.342, 17.858], [4.818, 8.984, 15.584], [9.404, 10.041, 19.652], [2.019, 3.576, 19.872], [1.948, 8.566, 23.824], [0.107, 7.586, 15.862], [6.871, 6.818, 22.014], [1.625, 10.316, 22.008], [3.847, 3.402, 16.937], [6.792, 6.861, 15.681], [3.066, 10.312, 18.394], [9.641, 5.071, 23.77], [9.314, 3.22, 19.651], [9.642, 8.567, 23.765], [8.348, 6.817, 23.397], [4.342, 3.324, 21.819], [9.595, 6.819, 21.808], [7.2, 5.068, 23.827], [3.093, 3.314, 23.403], [8.348, 10.317, 23.394], [5.76, 1.568, 22.302], [9.598, 10.319, 21.808], [3.095, 10.314, 23.4], [8.387, 6.344, 17.838], [6.528, 1.612, 18.367], [8.088, 8.816, 16.582], [4.213, 6.835, 19.698], [3.094, 6.814, 23.403], [5.76, 8.569, 22.302], [1.722, 8.887, 18.642], [8.334, 5.07, 19.916], [2.352, 4.816, 16.446], [6.132, 8.478, 16.921], [5.722, 6.937, 18.178], [1.243, 5.829, 14.428], [1.744, 6.654, 16.508], [3.774, 0.047, 12.266], [6.988, 5.942, 12.946], [3.355, 2.826, 15.06], [7.655, 3.438, 18.092], [5.457, 1.485, 19.992], [4.423, 6.687, 14.312], [2.406, 3.397, 12.435], [1.424, 2.072, 11.809], [6.797, 5.278, 18.588], [0.374, 4.794, 20.125], [8.578, 7.091, 15.972], [5.752, 5.323, 20.152], [2.34, 8.008, 15.068], [5.54, 8.498, 20.238], [9.24, 3.338, 16.233], [5.999, 10.177, 18.132], [8.314, 1.308, 19.346], [1.972, 0.469, 12.42], [5.4, 5.532, 13.466], [0.593, 7.488, 14.099], [4.296, 5.16, 12.145]]}, "structure_after_r2SCAN": {"cell_angstrom": [10.5, 10.5, 29.0], "elements": "O Si O O Si Si O O O O O Si O Si O Si O O Si O O O O Si Si O Si O Si O Si O O O Si Si O O Si O O O Si O Si O Si Si Si O O O Si Si O O O Si O O O O O O O Si O O O O O O O O O Hf Hf O O O O O O O O Hf O O O O O O O Hf O O O O O O Hf Hf O O O O Hf O Hf Hf O O O Hf Hf O O O O Hf O O O Hf O Hf O O O Hf Hf Hf O Hf O Hf O Hf Hf Hf Hf O O Hf O O Ta Al O O O O O O Al Ta O Ta O O O Ta O O O Al Al O", "tags": "100000110010011000101101101111001010101110010001001100001110001000001010212211122222122112221212211112211111122111121221112122222222221111221111111111111111111111111111", "positions_angstrom": [[8.386, 9.444, 9.589], [5.124, 1.172, 6.195], [5.323, 3.706, 8.533], [8.865, 1.651, 5.898], [7.66, 2.62, 6.417], [10.136, 1.412, 6.868], [7.739, 1.472, 12.401], [1.536, 9.521, 10.266], [8.237, 4.099, 6.164], [4.528, 6.225, 8.539], [9.094, 7.336, 13.924], [8.641, 9.618, 8.025], [7.549, 8.554, 5.173], [3.859, 8.227, 14.417], [3.851, 9.064, 13.042], [0.167, 6.698, 8.559], [8.772, 8.165, 7.323], [3.753, 8.69, 9.0], [2.877, 9.998, 9.419], [9.89, 0.076, 7.746], [10.244, 4.272, 10.053], [5.193, 1.159, 12.774], [0.75, 8.021, 7.763], [8.313, 6.667, 12.624], [0.902, 9.76, 11.743], [2.434, 0.303, 8.058], [7.279, 8.74, 10.529], [8.095, 7.853, 11.562], [2.949, 4.685, 11.424], [3.237, 4.294, 9.889], [5.025, 7.752, 8.583], [9.002, 6.321, 5.354], [6.144, 1.868, 10.29], [10.246, 2.674, 7.896], [9.266, 1.459, 11.761], [6.013, 2.256, 8.73], [9.936, 10.468, 11.756], [3.163, 4.462, 7.135], [10.344, 2.748, 9.519], [1.584, 5.584, 11.502], [6.478, 9.916, 11.314], [3.552, 1.296, 5.814], [1.809, 5.321, 6.833], [0.841, 8.467, 12.648], [9.44, 5.14, 6.383], [1.423, 5.681, 8.386], [2.34, 0.419, 6.449], [0.05, 5.551, 10.973], [8.935, 7.883, 5.714], [7.305, 10.165, 7.3], [3.779, 0.297, 10.508], [10.339, 2.391, 12.513], [4.047, 4.688, 8.527], [1.264, 8.144, 6.214], [5.156, 1.198, 7.833], [0.493, 4.634, 6.113], [6.213, 7.894, 9.674], [6.383, 0.989, 11.608], [9.095, 1.945, 10.22], [9.471, 5.82, 7.86], [0.996, 1.225, 6.043], [10.416, 8.448, 5.31], [9.46, 5.612, 12.146], [2.024, 6.709, 5.967], [6.22, 2.295, 5.705], [6.49, 9.203, 6.252], [7.465, 2.416, 8.021], [5.609, 8.139, 7.107], [10.338, 6.914, 10.097], [2.268, 9.375, 5.926], [1.206, 2.104, 10.093], [5.518, 10.246, 5.517], [4.363, 5.137, 23.67], [8.941, 5.1, 15.647], [6.847, 10.386, 21.903], [8.322, 3.386, 23.289], [9.588, 6.833, 19.474], [8.422, 8.452, 19.412], [3.027, 8.522, 19.991], [1.597, 3.383, 21.904], [4.365, 8.635, 23.667], [6.844, 3.387, 21.907], [9.57, 3.395, 21.702], [4.365, 1.636, 23.667], [0.655, 6.914, 18.062], [5.732, 5.137, 22.197], [4.323, 10.388, 21.71], [0.359, 8.589, 20.11], [5.7, 4.048, 14.318], [1.598, 6.883, 21.906], [1.923, 1.631, 23.717], [9.617, 1.638, 23.656], [0.438, 2.038, 20.087], [0.484, 5.134, 22.189], [7.816, 2.267, 15.438], [7.177, 8.638, 23.718], [1.922, 5.131, 23.719], [2.894, 2.702, 18.338], [3.037, 7.534, 17.498], [5.361, 2.016, 16.539], [1.787, 3.971, 14.435], [0.487, 8.632, 22.186], [4.319, 6.888, 21.711], [5.34, 4.509, 17.543], [0.148, 10.12, 18.078], [2.995, 5.301, 19.593], [5.961, 2.256, 14.645], [0.243, 3.021, 15.135], [4.465, 10.163, 19.611], [0.488, 1.632, 22.186], [7.178, 1.635, 23.717], [10.19, 3.426, 17.78], [4.791, 9.076, 15.469], [9.411, 10.108, 19.542], [1.993, 3.645, 19.774], [1.923, 8.634, 23.717], [0.075, 7.66, 15.805], [6.846, 6.886, 21.907], [1.6, 10.384, 21.901], [3.842, 3.451, 16.858], [6.762, 6.916, 15.61], [3.06, 10.387, 18.284], [9.616, 5.139, 23.663], [9.281, 3.291, 19.555], [9.618, 8.635, 23.658], [8.323, 6.884, 23.29], [4.318, 3.392, 21.712], [9.57, 6.887, 21.702], [7.176, 5.136, 23.72], [3.068, 3.382, 23.296], [8.324, 10.385, 23.287], [5.735, 1.636, 22.196], [9.573, 10.387, 21.702], [3.07, 10.382, 23.293], [8.363, 6.428, 17.753], [6.53, 1.651, 18.275], [8.049, 8.902, 16.46], [4.187, 6.902, 19.592], [3.069, 6.882, 23.296], [5.736, 8.637, 22.195], [1.723, 8.967, 18.519], [8.31, 5.145, 19.816], [2.346, 4.866, 16.372], [6.099, 8.541, 16.805], [5.705, 7.021, 18.084], [1.2, 5.888, 14.395], [1.72, 6.702, 16.431], [3.75, 0.056, 12.232], [6.929, 5.993, 12.912], [3.334, 2.869, 14.991], [7.621, 3.505, 18.018], [5.466, 1.544, 19.896], [4.369, 6.711, 14.326], [2.407, 3.397, 12.401], [1.411, 2.08, 11.796], [6.77, 5.353, 18.487], [0.345, 4.865, 20.025], [8.553, 7.166, 15.897], [5.722, 5.388, 20.047], [2.303, 8.082, 15.01], [5.524, 8.564, 20.131], [9.217, 3.394, 16.152], [5.975, 10.231, 18.023], [8.312, 1.36, 19.238], [1.953, 0.475, 12.401], [5.351, 5.576, 13.453], [0.559, 7.541, 14.057], [4.238, 5.218, 12.145]]}, "run_times": ["melt and quench of 2 cells with the learned potential PET-MAD, 64 runs (168 atoms): 2,241 to 5,120 s each on 4 vCPUs (AMD EPYC, Intel Xeon).", "r²SCAN relaxation, 128 runs (168 atoms): 85 to 1,260 s each on 16 vCPUs (AMD EPYC, Intel Xeon).", "HSE06 single point, 3 runs (168 atoms): 426 to 1,190 s each on 16 vCPUs (AMD EPYC, Intel Xeon)."]}